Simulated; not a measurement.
{"film": "amorphous Ga–Zn oxide (Ga:Zn = 1:1)", "defect": "one H in an oxygen vacancy", "series": "Single H atoms in oxygen vacancies in amorphous Ga–Zn oxide (Ga:Zn = 1:1), from site to site", "method": "Plane-wave PAW DFT in our DFT code, at the one k-point (¼, ¼, ¼) and at the film's own fixed lattice. r²SCAN found the structures, with the middle of a smooth cutoff at 330 eV in the searches and then at 540 eV. HSE06, DD-PBE0 and HISS are single points at those structures, at 510 eV. DD-PBE0 has 1/ε∞ = 0.306 of exact exchange, by the film's calculated ε∞, and HISS is a double range-separated hybrid. An even number of electrons was relaxed without spin, and then tested for a lower magnetic state in r²SCAN, but in the hybrids only at saddles with a narrow gap. \"HSE06, relaxed\" is no single point, but has each structure converged again in HSE06. At each charge DFT relaxed starting structures about the site, and for a full shell that stayed there a learned potential proposed more. The lowest form at the site was taken, which needn't be the lowest in the cell. Where hops were searched, it then settled, step by step, into any lower minimum that it reaches with its electrons kept, either over less than 0.2 eV or, if that minimum is no hop away, by a way no higher than its lowest hop. Values are for the settled form unless they say otherwise. Only forms with the H on metal were searched, and a hydroxyl beside trapped electrons may lie lower. Further electrons count as the defect's if a metal within 4.2 Å of the H has a good share of them, so their trap may be a new bond beside it. Some starts at −1 moved metals or an O by 1 to 3 Å to make room for one, and how fast such a form arises is unknown. The learned potential followed up only the first round of those starts, and only where that gave a new or lower form. A formation energy has the Fermi level at the conduction edge, counts O from ½O₂ and H from ½H₂ at rest, and has Kumagai and Oba's correction for a charge's images. A level (q/q′) is the Fermi level at which those charges tie. Levels are counted from the same method's conduction edge in the perfect cell, with its atoms at rest, so a negative one is in the gap and a positive one in the band. That edge is at Γ, from a 2×2×2 mesh. Electrons that spread over more than a quarter of the atoms are the band's, and give no value. Atoms' shares and charges, lengths and harmonic wavenumbers are r²SCAN's. A free energy adds the ideal gas and three modes for each atom that comes or goes, and no other change in the film's vibrations or edges. To see whether the glass itself had relaxed, each full shell's form was undone, with any missing O put back in the best of up to 25 holes. A form one hop away wasn't, and may include such a gain. It's the end of one of the lowest few hops, and others may end lower. In, Ga and Zn count as bonded to O within 2.65, 2.35 and 2.5 Å, and to H within 2.45, 2.2 and 2.25. A bond to O is broken or made if it passes that by 0.15 Å on both sides. Coordinates are in Å from the O, the vacant site, the H or the middle of two H.", "film's_making": "The film is modelled by 8 cubic, periodic and stoichiometric cells of 162 atoms, with no surface and no hydrogen of their own. A learned potential cooled each from a melt, at 10 K/ps from 1,900 to 700 K, at no pressure. r²SCAN relaxed the cells to zero pressure, though a cube keeps a shear stress of about 1 GPa, and aged them: it put a vacancy (neutral, and +2) or a proton at each O, or a hydride beside each metal atom, relaxed, undid that and relaxed again, and kept any form that was over 0.04 eV lower with no O–O or metal–metal bond. A wider search can still find lower ones. A sputtered or ALD film isn't made so, and its structure may differ.", "known_errors": "At 34 sites r²SCAN's search was repeated with twice the effort and another seed. Of their 60 forms, 49 kept their energy within 0.05 eV. Seven came out lower, by up to 0.4 eV (about 30% of r²SCAN's gap), and four higher, by up to 0.75. Forms in five compositions were relaxed again in cells eight times as large, in r²SCAN at the lower cutoff and with no new search. Some bare vacancies then gave their electrons to the band, and fell by 0.4 to 1.5 eV (30% of r²SCAN's gap or more), so the small cell can hold forms that a film wouldn't. They were all three neutral ones whose filled level lay within 0.3 eV of the conduction edge, three of 13 from there to 0.7, and seven of nine at +1 within 0.6, but none of 13 deeper forms. With electrons kept at the defect, 39 levels moved by 0.05 eV (root mean square; 4% of that gap), and 81 formation energies by 0.06, but 20 others, in which more than five atoms move over 0.5 Å, by 0.18 (15%). At the same structures, 16 r²SCAN levels differed in VASP by 0.04 eV, and 40 formation energies by 0.07 (root mean squares; 3 and 5% of the gap). From each method's conduction edge, 29 levels lay on average 0.57 eV higher in r²SCAN than in the RPA with G₀W₀'s edge, and 0.40 higher in HSE06 (19 and 14% of G₀W₀'s gap). DD-PBE0's and HISS's differed from the RPA's by 2 and 5% of it (root mean squares), though their gaps are 17% wider. Those tests were made before starts that rearrange the film were added at −1. With about twice the starts, that form's energy then stayed within 0.05 eV at 11 of 16 sites, fell at two, by up to 0.7 eV (about half of r²SCAN's gap), and rose at three, by up to 0.5. In cells eight times as large, 20 forms with two electrons trapped beside one H were relaxed again too. Five of the nine whose filled level lay over r²SCAN's conduction edge or within 0.3 eV of it gave them to the band, but none of 11 deeper ones. With their electrons kept, their levels moved by 0.05 eV (root mean square; 3% of r²SCAN's gap). ", "lab_check": "We found no measured thermodynamic level or formation energy of this defect in an amorphous film, so those and their trends with composition are unchecked. In crystalline ZnO, r²SCAN makes H on an O site a shallow donor, as is observed. Five of hydrogen's harmonic wavenumbers in crystalline ZnO and In₂O₃ were 5.3% from measured ones in r²SCAN (root mean square, with the stretches' anharmonicity taken out), which just misses our bar of 5%. This defect's two were 8% low and 5% high. HSE06's gap of amorphous InGaZnO₄ is 21% under measured ones, and DD-PBE0's and HISS's are 8 to 9% over.", "cell": {"atoms": "Ga36 Zn36 O90", "side_Å": 12.7, "film's_density_g/cm³": 5.17}, "site": "cell 5, site 101 (Ga2Zn), an O that was chosen at random, apart from its cell's others", "that_O_in_the_perfect_film": {"its_metals_(and_how_many_O_each_has)": "Ga at 1.84 Å (4 O), Ga at 1.89 Å (4 O), Zn at 1.91 Å (3 O)", "Bader_charge_e": -1.28, "electron's_potential_energy_over_the_mean_at_O_eV": -0.46, "atoms_within_3.5_Å_xyz": "O 0.00 0.00 0.00; Ga 0.15 1.04 1.51; Ga -1.29 0.76 -1.15; Zn -0.04 -1.91 0.13; O -1.47 -0.70 -2.30; O -2.75 0.63 -0.01; O -1.00 2.52 1.26; O 1.11 1.24 -2.56; O -0.77 0.39 2.94; O 1.81 1.60 1.98; O 1.51 -2.96 0.49; O -1.42 2.49 -1.86"}, "cell's_gap_eV": {"r²SCAN": 1.92, "HSE06": 3.17, "DD-PBE0": 4.44, "HISS": 4.1, "HSE06, relaxed": 3.19}, "calculated_static_permittivity_in_the_correction": 10.8, "charges": [{"charge": "+1", "starting_structures": "29", "hydrogen_is": "H on metal", "hydrogen": [{"nearest_O_Å": 2.831, "its_metals": "Ga at 1.66 Å (3 O), Zn at 1.71 Å (2 O)", "Bader_charge_e": -0.42}], "from_the_chosen_site_Å": 0.49, "film's_change": {"furthest_move": "Ga by 0.98 Å", "move_over_0.5_Å": "1 Ga and 2 O", "bonds_broken": "1 Zn–O", "bonds_made": "2 Ga–O and 1 Zn–O"}, "atoms_within_3.5_Å_xyz": "H 0.00 0.00 0.00; Ga -0.02 1.23 1.12; Zn -0.20 -1.70 -0.10; O -0.94 0.69 2.58; O 1.64 1.83 1.58; O -1.45 -0.48 -2.51; O -2.88 0.79 -0.26; O 1.40 -2.68 0.12; O -1.11 2.72 0.81; Ga -2.30 1.08 -1.96; O -1.61 -2.93 -0.49; O 1.08 1.48 -2.97", "H's_wavenumbers_cm⁻¹": [1640, 835, 600], "formation_energy_eV": {"r²SCAN": 4.21, "HSE06": 4.4, "DD-PBE0": 5.01, "HISS": 5.12, "HSE06, relaxed": 4.41}, "of_which_the_images'_correction_in_r²SCAN_eV": 0.13, "a_lower_form_one_hop_away": {"hop": "from H on metal to a hydroxyl", "barrier_in_r²SCAN_eV": 1.49, "formation_energy_eV": {"r²SCAN": 3.58, "HSE06": 3.72, "DD-PBE0": 4.35, "HISS": 4.51, "HSE06, relaxed": 3.74}}, "to_add_for_a_free_energy_eV": {"for its O, against 0.2 bar of O₂": {"100 °C": -0.4}, "for its H, against 0.05 bar of H₂": {"100 °C": 0.31}, "note": "Those two gases can't be in equilibrium together. In H₂, water sets a far lower potential for O, which wasn't calculated."}}, {"charge": "0", "starting_structures": "12, of which 1 gave electrons to the conduction band", "hydrogen_is": "H on metal", "hydrogen": [{"nearest_O_Å": 2.684, "its_metals": "Ga at 1.67 Å (3 O), Ga at 1.79 Å (3 O)", "Bader_charge_e": -0.44}], "trapped_electrons": {"of_the_highest_filled_level": "Zn with 3 O has 35% (and gains 0.45 e), Zn with 4 O has 13% (and gains 0.14 e)", "closest_of_those_metals": "Zn–Zn at 2.65 Å, against 5.18 in the perfect film"}, "from_the_chosen_site_Å": 0.48, "film's_change": {"furthest_move": "Zn by 2.69 Å", "move_over_0.5_Å": "1 Zn and 3 O", "bonds_broken": "2 Zn–O", "bonds_made": "5 Zn–O"}, "trapped_electrons'_Kohn–Sham_level_eV": {"r²SCAN": -0.55, "HSE06": -1.14, "DD-PBE0": -2.24, "HISS": -1.7, "HSE06, relaxed": -1.13}, "formation_energy_eV": {"r²SCAN": 4.64, "HSE06": 4.64, "DD-PBE0": 4.72, "HISS": 5.02, "HSE06, relaxed": 4.63}}, {"charge": "−1", "starting_structures": "69, of which 7 gave electrons to the conduction band, 5 trapped their charge elsewhere in the film and 1 went to another place or bonding", "hydrogen_is": "H on metal", "hydrogen": [{"nearest_O_Å": 2.515, "its_metals": "Ga at 1.56 Å (3 O), Ga at 1.99 Å (3 O)", "Bader_charge_e": -0.41}], "trapped_electrons": {"of_the_highest_filled_level": "Zn with 2 O has 25% (and gains 0.71 e), Ga with 3 O has 13% (and gains 0.53 e)", "closest_of_those_metals": "Zn–Ga at 2.40 Å, against 3.26 in the perfect film"}, "from_the_chosen_site_Å": 0.8, "film's_change": {"furthest_move": "Zn by 1.55 Å", "move_over_0.5_Å": "1 Zn and 2 O", "bonds_broken": "2 Zn–O", "bonds_made": "3 Zn–O"}, "atoms_within_3.5_Å_xyz": "H 0.00 0.00 0.00; Ga -1.37 0.18 -0.73; Ga 0.22 0.13 1.97; O 1.16 0.62 -2.14; O -0.96 1.75 1.68; O -1.54 -1.33 -1.86; O -2.76 -0.08 0.47; O -1.52 1.91 -1.46; Zn 0.92 -2.15 1.73; Zn 0.65 2.44 -1.69; O 1.25 2.83 0.08; O 1.73 1.13 2.46; Ga -2.76 1.26 1.74", "H's_wavenumbers_cm⁻¹": [1856, 826, 642], "trapped_electrons'_Kohn–Sham_level_eV": {"r²SCAN": -0.75, "HSE06": -1.46, "DD-PBE0": -2.56, "HISS": -2.04, "HSE06, relaxed": -1.48}, "formation_energy_eV": {"r²SCAN": 4.28, "HSE06": 3.9, "DD-PBE0": 3.46, "HISS": 3.85, "HSE06, relaxed": 3.88}, "of_which_the_images'_correction_in_r²SCAN_eV": 0.13, "to_add_for_a_free_energy_eV": {"for its O, against 0.2 bar of O₂": {"100 °C": -0.4}, "for its H, against 0.05 bar of H₂": {"100 °C": 0.32}, "note": "Those two gases can't be in equilibrium together. In H₂, water sets a far lower potential for O, which wasn't calculated."}}], "level_(+1/−1)_from_the_conduction_edge_eV": {"r²SCAN": 0.04, "HSE06": -0.25, "DD-PBE0": -0.77, "HISS": -0.63, "HSE06, relaxed": -0.27}, "that_level_with_the_lower_forms_one_hop_away_eV": {"r²SCAN": 0.35, "HSE06": 0.09, "DD-PBE0": -0.45, "HISS": -0.33, "HSE06, relaxed": 0.07}, "stable_charge_at_the_conduction_edge,_before_any_hop": {"r²SCAN": "+1", "HSE06": "−1", "DD-PBE0": "−1", "HISS": "−1", "HSE06, relaxed": "−1"}, "those_methods_agree_on_it": false, "formation_energy_of_this_site's_vacancy_with_no_H,_before_any_settling_elsewhere,_by_charge_eV": {"+2": {"r²SCAN": 4.68, "HSE06": 5.14, "DD-PBE0": 6.25, "HISS": 6.21, "HSE06, relaxed": 5.17}, "0": {"r²SCAN": 3.82, "HSE06": 3.7, "DD-PBE0": 3.82, "HISS": 4.12, "HSE06, relaxed": 3.7}}, "energy_of_filling_it_from_H₂,_for_each_H,_with_electrons_at_the_conduction_edge_eV": {"from charge 0 to +1": {"r²SCAN": 0.39, "HSE06": 0.7, "DD-PBE0": 1.19, "HISS": 0.99, "HSE06, relaxed": 0.72}, "from charge +2 to +1": {"r²SCAN": -0.47, "HSE06": -0.74, "DD-PBE0": -1.24, "HISS": -1.09, "HSE06, relaxed": -0.76}}, "notes": ["At charge 0, in r²SCAN, the highest filled level lies over the conduction edge or within 0.6 eV of it, so in a larger cell the band may take its electrons.", "In HSE06 and relaxed HSE06, the other charge is the stable one after that hop."], "note_on_the_runs": "A run of rough relaxations has up to four, with the time of all and the steps of the longest.", "run_times": ["rough r²SCAN relaxations of a search, in our DFT code, 49 runs (162 atoms): 54 to 1,322 s each on 4 vCPUs (AMD EPYC, Intel Xeon).", "relaxations with a learned potential, and not DFT, 3 runs (162 atoms): 4 to 10 s each on one shared H100.", "r²SCAN relaxation and single point, in our DFT code, 6 runs (162 atoms): 137 to 493 s each on 8 vCPUs (AMD EPYC, Intel Xeon).", "single points in HSE06, DD-PBE0, HISS, with the search for lower states, in our DFT code, 4 runs (162 atoms): 38 to 73 s each on one H100.", "HSE06 relaxation and single point, in our DFT code, 4 runs (162 atoms): 22 to 37 s each on one H100.", "r²SCAN force constants by finite differences, in our DFT code, 3 runs (162 atoms): 264 to 672 s each on 8 vCPUs (Intel Xeon).", "the molecule O₂ in each method, in our DFT code (2 atoms): 79 s on one H200.", "the molecule H₂ in each method, in our DFT code (2 atoms): 50 s on one H200.", "single points in r²SCAN, HSE06, DD-PBE0, HISS, with the search for lower states, in our DFT code (162 atoms): 117 s on one H100.", "single points in HSE06, with the search for lower states, in our DFT code (162 atoms): 39 s on one H100."]}